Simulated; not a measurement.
{"formula": "La6RhTe2", "space_group": "P-62m", "property": "magnetic moments under pressure", "method": {"name": "r²SCAN+rVV10, from cells of slightly less and more volume with the shape and atoms relaxed, at 0 K", "program": "dft", "known_error": "In our tests of r²SCAN on three strongly magnetic metals, the net moment's fall with pressure was within 12% of the measured one in two of them, but three times too small in YFe₂, and in 29 crystals whose d ln m/d ln V was 1 or more, another meta-GGA found no magnetic order in half, and typically differed by a factor of two in the rest."}, "notes": ["The values leave out spin–orbit coupling."], "caution": "Some of these results are doubtful; see the notes after them.", "values": {"log_moment_slope_with_log_volume": 6.16, "hydrostatic_bulk_modulus_GPa": 52.6}, "structure": {"cell": {"a": 8.815, "c": 4.052}, "sites": [["La", "3f", 0.4143, 0, 0], ["La", "3g", 0.7598, 0, 0.5], ["Rh", "1a", 0, 0, 0], ["Te", "2d", "1/3", "2/3", 0.5]], "relaxed_in": "r²SCAN+rVV10", "starting_structure": "a calculated one from the Alexandria database"}, "ground_state": {"method": "r²SCAN+rVV10", "program": "dft", "energy_above_hull_meV_per_atom": 13, "magnetic_order": "ferromagnetic", "kind_of_order_is_decided_in_this_method": false}, "notes_on_the_results": {"notes": ["With 2% less and more volume (steps of 0.02 in ln V), and the shape and atoms relaxed, in the same magnetic order, the pressure changes by +1.10 and −1.01 GPa, which is a bulk modulus of 52.6 GPa. Each 1% of volume changes a by 0.32% and c by 0.36%.", "The integral of the spin density's size, which is 0.10 μB per atom, changes by −12.93% when squeezed and by +11.73% when stretched, so d ln m/d ln V is 6.16. The net moment changes by −0.077 and +0.070 μB per formula unit.", "Its elastic constants didn't settle whether the structure is mechanically stable, and these results are for it with its symmetry kept.", "The remaining notes are on the crystal's structure and ground state.", "Learned potentials relaxed some other structures of this formula and put them higher, and DFT didn't calculate them, so one may still be lower.", "The magnetic order is undecided, since the lowest states are too close to rank with confidence. DFT often gives a metal weak moments that the real one lacks, so this one's may not be real."]}, "run_times": {"this_property": ["r²SCAN+rVV10 relaxation in a fixed cell, 5 runs (9 atoms, 432 k-points, spin-polarised): from 59 s (1 step) to 1.7 min (4 steps) on 16 vCPUs (AMD EPYC), summing to 6.5 min."]}}